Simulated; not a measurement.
{"formula": "MnClO2", "space_group": "R-3m", "property": "relaxed structure and formation energy", "method": {"name": "r²SCAN+U (U = 1.7 eV on Mn)", "program": "dft", "known_error": "On oxides and halides with a U in our tests, it missed measured formation enthalpies by 0.03 eV per atom and volumes by 1% on average. Its competing phases and elements may have used any of our builds. Put on one zero, their energies agreed within 0.13 meV per atom in nine of ten, but about one magnetic run in fifty ended in another state."}, "notes": ["A learned potential took the relaxation's first steps, and DFT finished it. No distortion of lower symmetry was looked for, except any that an order of spins or orbitals brings, so the crystal may be unstable against one.", "The hull is built from a list of measured and predicted phases of these elements, in the same method. Most of those were relaxed by a learned potential and then loosely by DFT, which in a few left the potential's cell as it was.", "The energies of the metals with a U, and of O₂, F₂ and Cl₂, each have a shift that is fitted to measured formation enthalpies.", "The states at the Fermi level are averaged over about 0.1 eV.", "The formation energy is relative to Mn's fitted energy, Cl₂'s fitted energy and O₂'s fitted energy.", "Our list of phases has no other structure of this formula, so none was compared.", "r²SCAN+U can choose the wrong magnetic order, or give one to a crystal that really has none."], "caution": "Some of these results are doubtful; see the notes after them.", "structure": {"cell": {"a": 3.207, "c": 17.251}, "sites": [["Mn", "3a", 0, 0, 0], ["Cl", "3b", 0, 0, 0.5], ["O", "6c", 0, 0, 0.3873]], "relaxed_in": "r²SCAN+U (U = 1.7 eV on Mn)", "before_relaxation": {"source": "a calculated one from the Alexandria database", "space_group": "R-3m", "cell": {"a": 3.212, "c": 17.268}, "sites": [["Mn", "3a", 0, 0, 0], ["Cl", "3b", 0, 0, 0.5], ["O", "6c", 0, 0, 0.3891]]}}, "values": {"formation_energy_eV_per_atom": -1.075, "energy_above_hull_meV_per_atom": 302, "band_gap_eV": 0.0, "states_at_fermi_level_per_eV_per_atom": 0.21, "unenhanced_sommerfeld_coefficient_mJ_per_K2_per_mol_of_atoms": 0.51, "density_g_per_cm3": 3.97, "volume_Å3_per_atom": 12.81, "magnetic_order": "antiferromagnetic", "kind_of_order_is_decided_in_this_method": false, "net_moment_μB_per_formula_unit": 0.0, "dimensions_of_bonding": 3, "is_polar": false, "nearest_neighbours_Å": {"Cl–O": 1.94, "Mn–O": 2.07}, "neighbours": {"Mn": "6 O at 2.07 Å [MnO₆ octahedron, angles 79 to 101°]", "Cl": "2 O at 1.94 Å (180° apart)", "O": "1 Cl at 1.94 Å and 3 Mn at 2.07 Å"}, "shortest_distances_of_other_pairs_Å": {"Mn–Mn": 3.21}, "lowest_mixture_of_other_formulas": [{"formula": "MnO2", "space_group": "P4_2/mnm", "share_of_atoms": 0.75, "formation_energy_eV_per_atom": -1.836, "structure_is_from": "the Materials Project"}, {"formula": "Cl2", "share_of_atoms": 0.25}], "energy_above_that_mixture_meV_per_atom": 302}, "notes_on_the_results": {"notes": ["Through its 6 O, Mn shares edges with 6 Mn. That count leaves out Cl.", "The magnetic order is undecided, since the lowest states are too close to rank with confidence.", "The Mn ions lie on a symmetry axis and, by a rough count from the net moment, may have their d level partly filled, and no run started from a Jahn–Teller distortion that alternates from ion to ion. So r²SCAN+U could have missed a gap that needs such a distortion, or an order of the orbitals or charges.", "Occupations of the d shells' natural orbitals, out of 1 for each spin, with U = 1.7 eV on Mn: Mn, majority 0.99 × 3, 0.81 × 2 and minority 0.16 × 2, 0.04 × 3.", "The electrons with a U may settle in several states, and this is the lowest that a search found in this cell.", "Its electrons could fill whole bands, but these overlap the next by at least 1.19 eV.", "The crystal comes out as a metal with its U, which suits insulators: a U favours moments, and an order of charges or orbitals that would open a gap can be missed."]}, "run_times": {"relaxation_and_ground_state": ["The learned potential PET-OMat, first guess at the structure, which DFT may not use (4 atoms): 8 s on 4 vCPUs (Intel Xeon).", "r²SCAN+U single point, 22 runs (spin-polarised): from 4 s (4 atoms, 500 k-points, light settings) to 15 s (8 atoms, 250 k-points, light settings) on 4 vCPUs, summing to 3.3 min.", "r²SCAN+U single point, 4 runs (spin-polarised): from 11 s (8 atoms, 2,312 k-points) to 23 s (16 atoms, 400 k-points, light settings) on 16 vCPUs (Intel Xeon), summing to 65 s.", "r²SCAN+U search for the lowest filling of the orbitals, 2 runs (spin-polarised, light settings): 3 s (8 atoms, 25 k-points) and 5 s (4 atoms, 49 k-points) on 4 vCPUs.", "r²SCAN+U relaxation (4 atoms, 864 k-points, spin-polarised, 5 steps): 20 s on 4 vCPUs (Intel Xeon).", "r²SCAN+U relaxation, 2 runs (spin-polarised, 5 steps): 13 s (8 atoms, 432 k-points) and 20 s (4 atoms, 4,624 k-points) on 16 vCPUs (Intel Xeon).", "r²SCAN+U single point with band energies (8 atoms, 2,312 k-points, bands at 208 k-points, spin-polarised): 19 s on 16 vCPUs (Intel Xeon).", "Together these used 47 vCPU-minutes."]}}